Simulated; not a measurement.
{"formula": "HfZr2Ni4Bi4", "space_group": "I-42m", "property": "piezoelectric response", "method": {"name": "r²SCAN, from the Berry phases and stresses of strained cells, the Born charges and the vibrations at Γ, at 0 K", "program": "dft", "known_error": "In our tests of r²SCAN on three crystals like wurtzite, d₃₃ was 2 to 20% from the measured one, and a soft crystal's coefficients, or those whose electrons' and atoms' parts largely cancel, can be much further off."}, "notes": ["The coefficients are the independent ones of one domain, in Voigt's notation, with x along a and y in the plane of a and b. e is for a held strain, and d for a free crystal. Both change sign in the inverted crystal.", "The values leave out spin–orbit coupling.", "The remaining notes are on the crystal's structure and ground state.", "Without spin–orbit coupling, the gap in r²SCAN of a compound of Pb, Bi or Po can be far wider than the real one, as it is in PbTe and Bi₂Te₃."], "structure": {"cell": {"a": 6.195, "c": 12.219}, "sites": [["Hf", "2a", 0, 0, 0], ["Zr", "4d", 0, 0.5, 0.25], ["Ni", "8i", 0.2337, 0.2337, 0.1295], ["Bi", "4c", 0, 0.5, 0], ["Bi", "4e", 0, 0, 0.268]], "relaxed_in": "r²SCAN", "starting_structure": "a calculated one from the Open Quantum Materials Database"}, "values": {"largest_longitudinal_e_C_per_m2": 0.15, "largest_longitudinal_d_pC_per_N": 1.4, "largest_shear_d_pC_per_N": 2.6, "size_of_hydrostatic_d_pC_per_N": 0.0, "largest_longitudinal_g_mV_m_per_N": 6.4, "largest_thickness_coupling_k2_percent": 0.1, "largest_shear_thickness_coupling_k2_percent": 0.2, "largest_clamped_film_e31f_C_per_m2": 0.16, "largest_harvesting_figure_GPa": 0.12, "e_C_per_m2": {"e14": -0.14, "e36": -0.12}, "d_pC_per_N": {"d14": -2.6, "d36": -2.1}, "elastic_constants_GPa": {"C11": 194, "C12": 62.7, "C13": 62.3, "C33": 188, "C44": 52.9, "C66": 58.9}}, "ground_state": {"method": "r²SCAN", "program": "dft", "energy_above_hull_meV_per_atom": 0, "magnetic_order": "none"}, "notes_on_the_results": {"notes": ["The longitudinal e is largest in size along (x, y, z) = (0.58, 0.58, 0.58), at −0.15 C/m². Of that, −0.04 comes from the electrons with the atoms held, and −0.11 from the atoms' shifts, to which the vibration at 216 cm⁻¹ (71% Ni and 24% Zr, by kinetic energy) gives −0.07.", "A plate's most nearly longitudinal thickness vibration has a coupling k² of up to 0.1%, with the plate's normal along (x, y, z) = (0.57, 0.57, 0.59). Along it, the static permittivity with the cell held is 24.5, and the stiffness against stretching is 179 GPa. A shear thickness vibration's k² is up to 0.2%, with the normal along the lattice's [110]. Its motion is along (x, y, z) = (0.00, 0.00, 1.00), with an e of 0.14 C/m² in size and a stiffness at zero field of 52.9 GPa. The static permittivity along that normal is 24.8.", "In a film that its substrate holds in the plane, the transverse coefficient e₃₁,f, which is the charge on its faces for a stretch in the plane, is up to 0.16 C/m² in size, with the film's normal along (x, y, z) = (0.41, 0.81, 0.42). With that normal, e₃₁,f is +0.16 C/m² for a stretch along (x, y, z) = (−0.69, −0.02, 0.72), against +0.04 for one across that. Of the +0.16, +0.05 comes from the electrons with the atoms held, and +0.11 from the atoms' shifts, to which the vibration at 216 cm⁻¹ (71% Ni and 24% Zr, by kinetic energy) gives +0.10. The harvesting figure e₃₁,f²/ε is up to 0.12 GPa, with the normal along (x, y, z) = (0.41, 0.81, 0.42), where the film's relative permittivity is 24.6.", "In size, the largest longitudinal d is 1.4 pC/N, along (x, y, z) = (0.58, 0.58, 0.58). The largest voltage coefficient g of a plate with electrodes on its faces, which is d over the free crystal's permittivity, both along its normal, is 6.4 mV m/N, along (x, y, z) = (0.58, 0.58, 0.58). The largest shear coefficient of any cut is 2.6 pC/N in size, with the field along a, and the shear in the plane normal to the field. The crystal isn't polar, so an equal pressure on all sides gives no polarisation."]}, "run_times": {"this_property": ["r²SCAN DFPT Γ-point phonons, permittivity and Born charges with their ground state (11 atoms, 5×5×5 k-mesh, 7×7×7 k-mesh for the density and further k-points of its own for the field's response): 3.7 min on 16 vCPUs (Intel Xeon).", "r²SCAN single point with Berry-phase polarisation, 5 runs (11 atoms, 6×6×6 k-mesh): 36 s to 2.2 min each on 4 vCPUs (Intel Xeon), summing to 7.3 min.", "Together these used 88 vCPU-minutes."]}}